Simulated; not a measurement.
{"series": "Zr(MeCp)* + H* → Zr* + MeCpH* (MeCpH is 1-methylcyclopentadiene, C6H8) (MeCp is methylcyclopentadienyl, C6H7), on the clean faces of conductors", "what_changes": "the face", "about": "These values are gathered from the members' own records, and the series may have further members that aren't given here. A pair of members is compared in the methods that have both. The methods disagree on it if two put it in opposite orders, each by more than any stated margin, and it's otherwise too close to tell if one is within that margin. Signs are counted likewise. A percentage is null where the mean size is within the margin. Agreement between methods doesn't show that they're right.", "quantities": [{"quantity": "the reaction's energy, in eV", "methods_and_checks": ["Plane-wave PAW DFT. rev-vdW-DF2 made the structures and vibrations, from starts that learned potentials proposed, and r²SCAN+rVV10, optB88-vdW and RPBE are single points on those structures. optB88-vdW is close kin to rev-vdW-DF2, so their agreement shows little, and RPBE has no dispersion, so it binds large fragments too weakly. A star marks what is adsorbed. Each fragment is alone in its cell on a clean face, where a film that grows is crowded and rough. Energies are electronic, with no zero-point energy unless they say so. Against 9 binding energies of H, O and small molecules on Ru, Rh and Ir, derived from measurements, the mean absolute error was 0.33 eV (29% of the mean size) in rev-vdW-DF2, 0.49 (43%) in r²SCAN+rVV10, 0.33 (29%) in optB88-vdW and 0.29 (25%) in RPBE. In rev-vdW-DF2, all of them were too strong. RPBE's error is mostly that of NH₃ and two alkanes, which it binds too weakly or not at all. In rev-vdW-DF2, 7 differences between them of over 0.2 eV (0.61 on average) were 25% off, and 100% had the right sign. So rev-vdW-DF2 missed our pass mark (0.2 eV and 25%, with differences under 50% off and 85% right in sign). Trends between faces are barely tested. No measured case had a halogen, a precursor or a large ligand, or was on Mo or a compound. In all 26 whole reactions that were checked against tabulated enthalpies (of metal halides, carbonyls and RuO₄), all four methods put the way from the gaseous precursor to the film too far uphill, by a mean 1.6 to 1.9 eV a molecule (47% to 57% of the mean size). Their spread doesn't show this error, and how it's shared among the steps is unknown."], "members": [{"member": "D0₂₃-ZrAl₃(110)", "rev-vdW-DF2": 2.26, "r²SCAN+rVV10": 2.43, "optB88-vdW": 2.23, "RPBE": 2.33}, {"member": "ZrSi₂(021)", "rev-vdW-DF2": 1.96, "r²SCAN+rVV10": 2.02, "optB88-vdW": 2.03, "RPBE": 2.39}], "agreement": {"margin": 0.05, "all methods but RPBE": {"on_each_member's_sign": {"agree": 2, "disagree": 0}, "on_each_pair's_order": {"agree": 1, "disagree": 0}}, "all methods": {"on_each_member's_sign": {"agree": 2, "disagree": 0}, "on_each_pair's_order": {"agree": 0, "disagree": 1}}, "r²SCAN+rVV10 against rev-vdW-DF2": {"on_each_member's_sign": {"agree": 2, "disagree": 0}, "on_each_pair's_order": {"agree": 1, "disagree": 0}, "mean_difference": 0.115, "mean_absolute_difference_as_percent_of_the_mean_size": 5.5, "mean_absolute_difference_in_changes_between_members_as_percent_of_their_mean_size": 36.7}, "optB88-vdW against rev-vdW-DF2": {"on_each_member's_sign": {"agree": 2, "disagree": 0}, "on_each_pair's_order": {"agree": 1, "disagree": 0}, "mean_difference": 0.02, "mean_absolute_difference_as_percent_of_the_mean_size": 2.4, "mean_absolute_difference_in_changes_between_members_as_percent_of_their_mean_size": 33.3}, "RPBE against rev-vdW-DF2": {"on_each_member's_sign": {"agree": 2, "disagree": 0}, "on_each_pair's_order": {"agree": 0, "disagree": 1}, "mean_difference": 0.25, "mean_absolute_difference_as_percent_of_the_mean_size": 11.8, "mean_absolute_difference_in_changes_between_members_as_percent_of_their_mean_size": 120.0}}}, {"quantity": "the barrier, as the rise from the reactants to the highest of them, the top and the products, in eV", "methods_and_checks": ["Plane-wave PAW DFT. rev-vdW-DF2 made the structures and vibrations, from starts that learned potentials proposed, and r²SCAN+rVV10, optB88-vdW and RPBE are single points on those structures. optB88-vdW is close kin to rev-vdW-DF2, so their agreement shows little, and RPBE has no dispersion, so it binds large fragments too weakly. A star marks what is adsorbed. Each fragment is alone in its cell on a clean face, where a film that grows is crowded and rough. Energies are electronic, with no zero-point energy unless they say so. Against 15 barriers of small molecules on Ru, Rh, Ir and NiAl, derived from measurements (three are those of functionals that match molecular beams, one of them RPBE), the mean absolute error was 0.41 eV (46% of the mean size) in rev-vdW-DF2, 0.50 (55%) in r²SCAN+rVV10, 0.35 (39%) in optB88-vdW and 0.16 (18%) in RPBE. On average rev-vdW-DF2 put the 7 from the gas 0.56 eV (77%) too low, the 5 splittings on the surface 0.29 eV (31%) too low and the 3 recombinations 0.28 eV (22%) too high. In rev-vdW-DF2, 29 differences between them of over 0.2 eV (0.87 on average) were 58% off, and 86% had the right sign. So rev-vdW-DF2 missed our pass mark (0.2 eV and 25%, with differences under 50% off and 85% right in sign). RPBE met it. Trends between faces are barely tested. No measured case had a halogen, a precursor or a large ligand, or was on Mo or a silicide. In all 26 whole reactions that were checked against tabulated enthalpies (of metal halides, carbonyls and RuO₄), all four methods put the way from the gaseous precursor to the film too far uphill, by a mean 1.6 to 1.9 eV a molecule (47% to 57% of the mean size). Their spread doesn't show this error, and how it's shared among the steps is unknown."], "members": [{"member": "D0₂₃-ZrAl₃(110)", "note": "On the lowest proposed path DFT couldn't converge this step's saddle, so the barrier is only an estimate, which may be too high or too low. The minimum just before the top, with the reactants side by side, lies 0.26 eV below them apart, so the barrier from there is that much higher.", "rev-vdW-DF2": 2.94, "r²SCAN+rVV10": 3.08, "optB88-vdW": 2.91, "RPBE": 2.94}, {"member": "ZrSi₂(021)", "note": "On the lowest proposed path DFT couldn't converge this step's saddle, so the barrier is only an estimate, which may be too high or too low. ", "rev-vdW-DF2": 3.06, "r²SCAN+rVV10": 3.29, "optB88-vdW": 3.0, "RPBE": 2.5}], "agreement": {"margin": 0.05, "all methods but RPBE": {"on_each_member's_sign": {"agree": 2, "disagree": 0}, "on_each_pair's_order": {"agree": 1, "disagree": 0}}, "all methods": {"on_each_member's_sign": {"agree": 2, "disagree": 0}, "on_each_pair's_order": {"agree": 0, "disagree": 1}}, "r²SCAN+rVV10 against rev-vdW-DF2": {"on_each_member's_sign": {"agree": 2, "disagree": 0}, "on_each_pair's_order": {"agree": 1, "disagree": 0}, "mean_difference": 0.185, "mean_absolute_difference_as_percent_of_the_mean_size": 6.2, "mean_absolute_difference_in_changes_between_members_as_percent_of_their_mean_size": 75.0}, "optB88-vdW against rev-vdW-DF2": {"on_each_member's_sign": {"agree": 2, "disagree": 0}, "on_each_pair's_order": {"agree": 1, "disagree": 0}, "mean_difference": -0.045, "mean_absolute_difference_as_percent_of_the_mean_size": 1.5, "mean_absolute_difference_in_changes_between_members_as_percent_of_their_mean_size": 25.0}, "RPBE against rev-vdW-DF2": {"on_each_member's_sign": {"agree": 2, "disagree": 0}, "on_each_pair's_order": {"agree": 0, "disagree": 1}, "mean_difference": -0.28, "mean_absolute_difference_as_percent_of_the_mean_size": 9.3, "mean_absolute_difference_in_changes_between_members_as_percent_of_their_mean_size": 466.7}}}]}